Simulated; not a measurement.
{"title": "Later ligand exchange, on amorphous SiO₂ with 4.1 OH per nm²: first VCl₄ binds at O–H and loses Cl as HCl; and in this step the grafted group loses Cl as HCl to another O–H", "sort": "later ligand exchange", "process": "Steps of this sort occur in a precursor's half-cycle of atomic layer deposition. These molecules and this surface are one of many combinations that were calculated for comparison, and need not be a working process.", "equation": "O–H* + O–VCl₃* → (O)₂VCl₂* + HCl", "notation": "A star marks what is bound to the surface. The atoms before a grafted atom count the surface's hydrogens that its ligands have taken, and it may be bonded to more.", "surface": "amorphous SiO₂ with 4.1 OH per nm², carrying the product of O–H* + VCl₄ → O–VCl₃* + HCl. Its V atom is bonded to one O and one OH of the face's own", "molecules": ["VCl₄, vanadium tetrachloride", "HCl, hydrogen chloride"], "series": [{"series": "on amorphous SiO₂ with 4.1 OH per nm²: first MCl₄ binds at O–H and loses Cl as HCl; and in this step the grafted group loses Cl as HCl to another O–H", "what_changes": "the central atom M", "here": "V"}, {"series": "on amorphous SiO₂ with 4.1 OH per nm²: first VL₄ binds at O–H and loses L as HL; and in this step the grafted group loses L as HL to another O–H", "what_changes": "the ligand L", "here": "Cl"}, {"series": "on amorphous SiO₂ with 4.1 OH per nm²: first a precursor of V binds at O–H and loses Cl as HCl; and in this step the grafted group loses Cl as HCl to another O–H", "what_changes": "the rest of the precursor", "here": "VCl₄"}], "method": {"slab": "The slab was cut from a glass that the learned potential PET-MAD-S 1.6 quenched from the melt, and that r²SCAN+rVV10 relaxed to zero stress. Its lower part is held, and the cut bonds there are capped with H or OH. That potential chose which silanols to condense, and annealed the top, and r²SCAN+rVV10 then chose among several forms. This is one patch of 1.5 nm² of one glass, whose sites differ from each other and from other patches'. It has strained small rings, and hollows about 5 Å deep. The first exchange was kept to silanols with another Si's within 3.2 Å, so that a second is in reach. For this record DFT relaxed all but the 34 held atoms of the slab's 104 (VSi₂₉H₁₁O₆₀Cl₃), in a periodic cell of 12.05 by 12.04 Å at 91° (1.45 nm²) that is 25 Å high.", "dft": "Plane-wave PAW DFT in our DFT code, with a cutoff of 540 eV (around which the plane waves fade out), the Γ point alone, Gaussian smearing of 0.01 eV and a dipole correction. Each gas is one molecule in a box, at the same cutoff. Structures were converged on r²SCAN+rVV10's own forces, to 0.03 eV/Å unless a doubt says otherwise, by our optimiser, in which a learned potential only chooses the next point. Each energy is then a single point with a search for lower electronic states, magnetic ones included. The values in HSE06-D3(BJ), rev-vdW-DF2 and RPBE are such single points on r²SCAN+rVV10's structures, and not those methods' own minima or saddles. RPBE has no dispersion term, so can put a state that dispersion binds, as it does a large adsorbed molecule, far too high.", "search": "Paths were searched with the potential PET-MAD (PET-MAD-S 1.6, learned from r²SCAN without spin), with D3(BJ) added. From 12 choices of reacting atoms it relaxed 208 poses with the bonds half made, tried to climb from 32 of them to saddles, and drove the bonds from 20 other starts, and found 45 paths, repeats included. The choices were of these sorts: at an OH bonded to one Si and one V, with that group's own hydrogen; at an OH bonded to one Si, with that group's own hydrogen. A second learned potential made 165 further searches for saddles. 7 of the lowest paths were then tried in DFT. The record gives one that runs downhill from the gas if there is one, and otherwise the lowest, preferring those without side reactions. Each saddle has a negative curvature in DFT, and was followed down on both sides. A lower path, or another reaction altogether, may exist.", "clusters": "A value “on a cluster” is the slab's in HSE06-D3(BJ), plus the named method's less HSE06-D3(BJ)'s on H5Cl3O2SiV, which is cut from each structure around the reacting atoms, with H on its 4 cut bonds. A gas is its own cluster. Those runs are our DFT code's, all-electron and scalar-relativistic, with the functionals in x2c-TZVPPall with added diffuse functions, and with no counterpoise correction. CCSD(T) is on restricted Hartree–Fock orbitals, with a frozen core and frozen natural orbitals, in x2c-TZVPPall, and MP2 adds the step to x2c-QZVPPall with diffuse functions, without extrapolating. Whatever the cluster leaves out, such as most of a molecule's binding by dispersion, stays the hybrid's. As a test of the cut, the change from r²SCAN+rVV10 to HSE06-D3(BJ) in the barrier differs by 0.05 eV between cluster and slab, or 5% of that value.", "zero_point_terms": "They are harmonic, from the vibrations of 8 atoms at and around the reacting bonds, with all the others held. Each is for r²SCAN+rVV10's own states, and needn't suit a method whose value is between others."}, "known_errors": ["This sort of step missed our check against measurements. Against 4 measured apparent activation energies, of silanes with silica's OH and of water with Al–CH₃, with zero-point terms added, r²SCAN+rVV10 was off by 0.27 eV on average (31% of their mean size), and too low in 2. On the same structures the error was 0.26 eV (30%) in HSE06-D3(BJ), 0.28 eV (33%) in rev-vdW-DF2, 0.48 eV (56%) in RPBE. Of 5 differences over 0.3 eV between those cases, r²SCAN+rVV10 had the right sign in 3, and was off by 0.45 eV (55%) on average. One reference was measured in supercritical CO₂, and one is our slope through two measured rates. No barrier of a metal precursor, or on a nitride, was checked. As a rough test of energies, one molecule's ligand exchanges in r²SCAN+rVV10 released this share of a whole cycle's measured heat, which includes the film's condensation: 72% for Al₂O₃.", "In 97 random steps of this kind, searched with one potential, a second search with twice the tries found a path more than 0.1 eV lower, or one with no barrier, in 16, where barriers averaged 0.9 eV. Three slower ones hadn't ended, and neither search can find a mechanism that wasn't among its routes.", "On our structures, mostly of non-metals, VASP's single points repeated 133 of r²SCAN+rVV10's barriers to 0.008 eV on average (1% of their mean size), and 159 reaction energies to 0.012 eV (1%). A finer k-mesh moved such values by under 0.01 eV on average (under 1%), and by 0.17 eV at most.", "Energies are electronic ones, extrapolated to no smearing, with no zero-point, thermal or entropy terms and no spin–orbit coupling. They hold for this slab and coverage, and the slab's size wasn't varied for this case."], "reacting_bonds": {"site_and_mechanism": "at an OH bonded to one Si and one V, with that group's own hydrogen", "bonds_to_form": ["H98–Cl103"], "bonds_to_break": ["O97–H98"], "bonds_free_to_break_or_stay": ["V101–Cl103"]}, "outcome": "One saddle was found on the path.", "values": [{"quantity": "barrier", "definition": "The energy of the saddle less that of the surface before the step.", "eV": {"r²SCAN+rVV10": 0.87, "CCSD(T) on a cluster": 0.94, "HSE06-D3(BJ)": 0.87, "rev-vdW-DF2": 0.8, "RPBE": 0.81, "ωB97M-V on a cluster": 0.97}, "agreement": "The slab's 3 methods with dispersion span 0.07 eV, or 8% of r²SCAN+rVV10's value.", "zero_point_term_to_add_eV": {"r²SCAN+rVV10": -0.14}}, {"quantity": "reverse barrier", "definition": "The energy of the saddle less that of the path's end.", "eV": {"r²SCAN+rVV10": 0.44, "CCSD(T) on a cluster": 0.63, "HSE06-D3(BJ)": 0.55, "rev-vdW-DF2": 0.48, "RPBE": 0.52, "ωB97M-V on a cluster": 0.65}, "agreement": "The slab's 3 methods with dispersion span 0.11 eV, or 25% of r²SCAN+rVV10's value.", "zero_point_term_to_add_eV": {"r²SCAN+rVV10": -0.04}}, {"quantity": "reaction energy", "definition": "The energy of the products apart less that of the surface before the step. It's negative where the step releases energy. The surface after was relaxed from this path's end, and may not be in its lowest form.", "eV": {"r²SCAN+rVV10": 0.77, "CCSD(T) on a cluster": 0.66, "HSE06-D3(BJ)": 0.68, "rev-vdW-DF2": 0.62, "RPBE": 0.16, "ωB97M-V on a cluster": 0.67}, "agreement": "The slab's 3 methods with dispersion agree on the sign, and span 0.15 eV, or 19% of r²SCAN+rVV10's value. RPBE, without dispersion, has the same sign as r²SCAN+rVV10.", "zero_point_term_to_add_eV": {"r²SCAN+rVV10": -0.15}}, {"quantity": "reaction energy before anything leaves", "definition": "The energy of the path's end less that of the surface before the step.", "eV": {"r²SCAN+rVV10": 0.43, "CCSD(T) on a cluster": 0.31, "HSE06-D3(BJ)": 0.31, "rev-vdW-DF2": 0.32, "RPBE": 0.29, "ωB97M-V on a cluster": 0.32}, "agreement": "The slab's 3 methods with dispersion agree on the sign, and span 0.12 eV, or 28% of r²SCAN+rVV10's value. RPBE, without dispersion, has the same sign as r²SCAN+rVV10.", "zero_point_term_to_add_eV": {"r²SCAN+rVV10": -0.1}}, {"quantity": "desorption energy of what leaves", "definition": "The energy of the products apart less that of the path's end. It includes the surface's relaxation afterwards, and no barrier to it was searched for.", "eV": {"r²SCAN+rVV10": 0.34, "CCSD(T) on a cluster": 0.35, "HSE06-D3(BJ)": 0.37, "rev-vdW-DF2": 0.3, "RPBE": -0.14, "ωB97M-V on a cluster": 0.35}, "agreement": "The slab's 3 methods with dispersion agree on the sign, and span 0.07 eV, or 21% of r²SCAN+rVV10's value. RPBE, without dispersion, has the opposite sign to r²SCAN+rVV10.", "zero_point_term_to_add_eV": {"r²SCAN+rVV10": -0.05}}], "rate_constants": {"about": "log₁₀ of rates in s⁻¹ over one saddle at one site, by harmonic transition-state theory. Each takes its method's energies, and r²SCAN+rVV10's quantum vibrations of the atoms that the zero-point terms cover, with those under 50 cm⁻¹ raised to that. The spread is that of the methods with dispersion. It isn't the whole error, since tunnelling, other paths, anharmonic motion and the other atoms' entropy are left out. None is given where a barrier is too low for the theory, or from a molecule that the method binds by under 3kT. They haven't been checked against measurements, and aren't rates of growth or etching.", "tables": [{"of": "From the surface before the step over the saddle.", "rates": [{"celsius": 100, "log10_per_second": {"r²SCAN+rVV10": 2.6, "CCSD(T) on a cluster": 1.7, "HSE06-D3(BJ)": 2.7, "rev-vdW-DF2": 3.7, "RPBE": 3.4, "ωB97M-V on a cluster": 1.3}, "spread_in_decades": 2.4}, {"celsius": 200, "log10_per_second": {"r²SCAN+rVV10": 4.7, "CCSD(T) on a cluster": 4.0, "HSE06-D3(BJ)": 4.8, "rev-vdW-DF2": 5.5, "RPBE": 5.4, "ωB97M-V on a cluster": 3.7}, "spread_in_decades": 1.8}, {"celsius": 300, "log10_per_second": {"r²SCAN+rVV10": 6.1, "CCSD(T) on a cluster": 5.5, "HSE06-D3(BJ)": 6.2, "rev-vdW-DF2": 6.8, "RPBE": 6.6, "ωB97M-V on a cluster": 5.3}, "spread_in_decades": 1.5}, {"celsius": 400, "log10_per_second": {"r²SCAN+rVV10": 7.1, "CCSD(T) on a cluster": 6.6, "HSE06-D3(BJ)": 7.1, "rev-vdW-DF2": 7.6, "RPBE": 7.5, "ωB97M-V on a cluster": 6.3}, "spread_in_decades": 1.3}]}, {"of": "Backwards from the path's end over the saddle. The molecule can desorb instead, so this doesn't rank gases by how readily they react.", "rates": [{"celsius": 100, "log10_per_second": {"r²SCAN+rVV10": 6.1, "CCSD(T) on a cluster": 3.5, "HSE06-D3(BJ)": 4.5, "rev-vdW-DF2": 5.5, "RPBE": null, "ωB97M-V on a cluster": 3.2}, "spread_in_decades": 2.9}, {"celsius": 200, "log10_per_second": {"r²SCAN+rVV10": 7.1, "CCSD(T) on a cluster": 5.1, "HSE06-D3(BJ)": 5.9, "rev-vdW-DF2": 6.7, "RPBE": null, "ωB97M-V on a cluster": 4.9}, "spread_in_decades": 2.2}, {"celsius": 300, "log10_per_second": {"r²SCAN+rVV10": 7.8, "CCSD(T) on a cluster": 6.2, "HSE06-D3(BJ)": 6.9, "rev-vdW-DF2": 7.5, "RPBE": null, "ωB97M-V on a cluster": 6.0}, "spread_in_decades": 1.8}, {"celsius": 400, "log10_per_second": {"r²SCAN+rVV10": 8.3, "CCSD(T) on a cluster": 6.9, "HSE06-D3(BJ)": 7.5, "rev-vdW-DF2": 8.1, "RPBE": null, "ωB97M-V on a cluster": 6.8}, "spread_in_decades": 1.5}]}]}, "notes": ["A separate search over sites and conformers found no product of this equation alone that lies more than 0.05 eV below this path's."], "states": {"about": "All of these are r²SCAN+rVV10's, unless a key names another method. An atom's number is its place in the cell, and a bonded neighbour is any atom within about 1.3 times the sum of the covalent radii, which at a saddle can be a mere contact. Energies count from the surface before the step, with any arriving gas far away. An imaginary wavenumber is from DFT's curvature along a direction that the optimiser's model gave, so its size is a lower limit. Stiff vibrations are the harmonic ones above 1300 cm⁻¹, of the atoms around the reacting bonds alone. Atoms' moments are Hirshfeld's. A slab's gap and edges are those of the whole thin slab at its k-points, surface states and underside included, so they aren't the material's own. Where a molecule has no bound empty level, its LUMO is a state of its box. The dipole is the whole cell's, and is positive where its positive end is on top.", "in_order": [{"state": "the surface before the step", "is": "a minimum", "energy_eV": 0.0, "lengths_Å": {"H98–Cl103": 2.55, "O97–H98": 0.97, "V101–Cl103": 2.18}, "stiff_vibrations_per_cm": [3762], "bonded_neighbours_Å": {"O97": "H98 0.97, Si74 1.65, V101 2.18", "H98": "O97 0.97", "V101": "O96 1.73, O97 2.18, Cl103 2.18, Cl104 2.20, Cl102 2.21", "Cl103": "V101 2.18"}, "bader_charges_e": {"O97": -1.43, "H98": 0.64, "V101": 2.0, "Cl103": -0.51}, "moments_muB": {"cell": 1.0, "V101": 0.95}, "gap_eV": {"r²SCAN+rVV10": 1.11, "HSE06-D3(BJ)": 3.06}, "band_edges_from_the_vacuum_eV": {"r²SCAN+rVV10": {"highest_filled": -6.69, "lowest_empty": -5.58}, "HSE06-D3(BJ)": {"highest_filled": -8.09, "lowest_empty": -5.02}}, "dipole_e_Å": -0.81}, {"state": "the path's start", "is": "a minimum", "energy_eV": 0.0, "lengths_Å": {"H98–Cl103": 2.54, "O97–H98": 0.97, "V101–Cl103": 2.18}}, {"state": "the saddle", "is": "a saddle", "energy_eV": 0.87, "lengths_Å": {"H98–Cl103": 1.45, "O97–H98": 1.34, "V101–Cl103": 2.57}, "angles_deg": {"O97–H98–Cl103": 145, "V101–Cl103–H98": 59}, "imaginary_wavenumber_per_cm": 510, "stiff_vibrations_per_cm": [1457], "bonded_neighbours_Å": {"O97": "Si74 1.63, V101 1.88", "H98": "Cl103 1.45", "V101": "O96 1.70, O97 1.88, Cl102 2.16, Cl104 2.24, Cl103 2.57", "Cl103": "H98 1.45, V101 2.57"}, "bader_charges_e": {"O97": -1.39, "H98": 0.49, "V101": 2.04, "Cl103": -0.49}, "moments_muB": {"cell": 1.0, "V101": 0.96}, "gap_eV": {"r²SCAN+rVV10": 1.19, "HSE06-D3(BJ)": 3.1}, "dipole_e_Å": -0.73}, {"state": "the path's end", "is": "a minimum", "energy_eV": 0.43, "lengths_Å": {"H98–Cl103": 1.29, "O97–H98": 3.03, "V101–Cl103": 4.04}, "stiff_vibrations_per_cm": [2790], "bonded_neighbours_Å": {"O97": "Si74 1.61, V101 1.76", "H98": "Cl103 1.29", "V101": "O96 1.74, O97 1.76, Cl102 2.14, Cl104 2.18", "Cl103": "H98 1.29"}, "bader_charges_e": {"O97": -1.36, "H98": 0.34, "V101": 2.05, "Cl103": -0.34}, "moments_muB": {"cell": 1.0, "V101": 0.91}, "gap_eV": {"r²SCAN+rVV10": 0.77, "HSE06-D3(BJ)": 2.79}, "dipole_e_Å": -0.58}, {"state": "the surface after the step", "is": "a minimum", "bonded_neighbours_Å": {"O97": "Si74 1.62, V101 1.75", "V101": "O96 1.74, O97 1.75, Cl102 2.14, Cl104 2.18"}, "bader_charges_e": {"O97": -1.34, "V101": 2.04}, "moments_muB": {"cell": 1.0, "V101": 0.91}, "gap_eV": {"r²SCAN+rVV10": 0.77, "HSE06-D3(BJ)": 2.78}, "band_edges_from_the_vacuum_eV": {"r²SCAN+rVV10": {"highest_filled": -6.12, "lowest_empty": -5.35}, "HSE06-D3(BJ)": {"highest_filled": -7.61, "lowest_empty": -4.83}}, "dipole_e_Å": -0.52}, {"state": "the leaving gas", "is": "a molecule of HCl", "lengths_Å": {"H98–Cl103": 1.28}, "stiff_vibrations_per_cm": [2968], "bonded_neighbours_Å": {"H98": "Cl103 1.28", "Cl103": "H98 1.28"}, "bader_charges_e": {"H98": 0.29, "Cl103": -0.29}, "homo_lumo_gap_eV": {"r²SCAN+rVV10": 7.77, "HSE06-D3(BJ)": 8.29}}]}, "structures": {"about": "Positions in Å of the reacting groups and the atoms that hold them, with the vacuum along +z. The slab is periodic in its plane, so two bonded atoms may be printed a cell apart. The minima and saddles are r²SCAN+rVV10's.", "the path's start": "Si74 7.40 1.81 14.83; O96 8.21 4.99 15.53; O97 7.21 2.69 16.21; H98 6.41 2.51 16.73; V101 8.25 4.36 17.14; Cl102 9.27 6.08 18.08; Cl103 6.50 4.39 18.44; Cl104 9.79 2.90 17.75", "the saddle": "Si74 7.36 1.81 14.84; O96 8.21 5.19 15.66; O97 7.05 2.68 16.18; H98 5.90 3.37 16.14; V101 7.74 4.24 16.99; Cl102 7.36 4.97 18.98; Cl103 5.26 4.63 16.45; Cl104 9.70 3.30 17.52", "the path's end": "Si74 7.37 1.82 14.84; O96 8.22 5.14 15.63; O97 7.19 2.72 16.17; H98 5.76 4.16 13.92; V101 7.79 4.15 16.99; Cl102 6.40 4.94 18.40; Cl103 4.84 4.94 14.36; Cl104 9.65 3.68 18.03"}, "run_times": ["search for the lowest product with the learned potential PET-MAD and D3(BJ), 2 runs (104 to 106 atoms): 469 to 658 s each on 16 vCPUs (AMD EPYC, Intel Xeon).", "first guesses at the step's saddles with the learned potential PET-MAD and D3(BJ), 2 runs (104 to 106 atoms): 269 to 821 s each on 16 vCPUs (AMD EPYC, Intel Xeon).", "relaxations with a learned potential, and not DFT, 2 runs (102 to 104 atoms): 21 to 32 s each on one shared H100.", "checks of the proposed structures with the learned potential PET-MAD and D3(BJ), 3 runs (104 to 106 atoms): 46 to 149 s each on 8 vCPUs (AMD EPYC).", "r²SCAN+rVV10 relaxation in our DFT code, with the learned potential PET-MAD choosing the steps, 11 runs (101 to 104 atoms): 56 to 614 s each on 16 vCPUs (AMD EPYC, Intel Xeon).", "r²SCAN+rVV10 single point in our DFT code, with a search for lower electronic states, 14 runs (101 to 104 atoms): 40 to 408 s each on 16 vCPUs (AMD EPYC, Intel Xeon).", "r²SCAN+rVV10 relaxation of a molecule in our DFT code, with the learned potential PET-MAD choosing the steps, 2 runs (2 to 5 atoms): 14 to 296 s each on 8 vCPUs (AMD EPYC, Intel Xeon).", "r²SCAN+rVV10 single point of a molecule in our DFT code, with a search for lower electronic states, 2 runs (2 to 5 atoms): 17 to 210 s each on 8 vCPUs (AMD EPYC, Intel Xeon).", "search for the step's paths with the learned potential PET-MAD and D3(BJ) (104 atoms): 3,075 s on 16 vCPUs (AMD EPYC).", "searches for saddles and their ends with a learned potential, and not DFT, 3 runs (104 atoms): 26 to 147 s each on one shared H100.", "turning groups about their bonds, with no energies: 2 s on 4 vCPUs (AMD EPYC).", "r²SCAN+rVV10 search for saddles and their ends in our DFT code, with the learned potential PET-MAD choosing the steps (104 atoms): 4,307 s on 16 vCPUs (Intel Xeon).", "rev-vdW-DF2 single point of a molecule in our DFT code, with a search for lower electronic states (2 atoms): 19 s on 8 vCPUs (Intel Xeon).", "RPBE single point of a molecule in our DFT code, with a search for lower electronic states (2 atoms): 7 s on 8 vCPUs (AMD EPYC).", "HSE06-D3(BJ) single point of a molecule in our DFT code, with a search for lower electronic states (2 atoms): 13 s on 8 vCPUs (AMD EPYC).", "rev-vdW-DF2 single point in our DFT code, with a search for lower electronic states (104 atoms): 268 s on 16 vCPUs (Intel Xeon).", "RPBE single point in our DFT code, with a search for lower electronic states (104 atoms): 49 s on 16 vCPUs (Intel Xeon).", "HSE06-D3(BJ) single point in our DFT code, with a search for lower electronic states (104 atoms): 26 s on one H100.", "rev-vdW-DF2 single points on 3 structures in our DFT code, with a search for lower electronic states (104 atoms): 203 s on 16 vCPUs (Intel Xeon).", "RPBE single points on 3 structures in our DFT code, with a search for lower electronic states (104 atoms): 280 s on 16 vCPUs (AMD EPYC).", "HSE06-D3(BJ) single points on 3 structures in our DFT code, with a search for lower electronic states (104 atoms): 48 s on one H100.", "r²SCAN+rVV10 force constants by finite differences in our DFT code, 4 runs (102 to 104 atoms): 553 to 1,189 s each on 16 vCPUs (AMD EPYC, Intel Xeon).", "r²SCAN+rVV10 force constants by finite differences in our DFT code (2 atoms): 43 s on 8 vCPUs (Intel Xeon).", "single points of a molecule or a capped cluster in HSE06-D3(BJ), ωB97M-V, r²SCAN+rVV10, in a triple-zeta basis, in our DFT code, 5 runs (2 to 12 atoms): 3 to 72 s each on 8 vCPUs (AMD EPYC).", "CCSD(T) of a molecule or a capped cluster in a triple-zeta basis, with MP2 in a quadruple-zeta one, in our DFT code, 4 runs (10 to 12 atoms): 402 to 1,333 s each on 16 vCPUs (AMD EPYC, Intel Xeon).", "CCSD(T) of a molecule or a capped cluster in a triple-zeta basis, with MP2 in a quadruple-zeta one, in our DFT code (2 atoms): 3 s on 8 vCPUs (AMD EPYC)."]}